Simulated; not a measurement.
{"material": "amorphous SiO₂/largely crystalline HfO₂ with an oxide layer of 75% Sr and 25% Ba", "family": "dipole layers between amorphous silica and largely crystalline hafnia", "design": {"dopant": "Ba", "codopant": "Sr", "share": 75}, "added_cations_1e14_per_cm2": {"Ba": 1.81, "Sr": 5.44}, "method": "Learned potentials made this structure. NEP89 quenched the two films, and PET-MAD relaxed them, and then, with every mass set to 25 u, melted the middle of the stack at 5000 K, held it at 3200 K for 4.5 ps, cooled it to 1400 K in 9 ps and then to 100 K, and relaxed it. r²SCAN at 500 eV (PAW, Γ point, dipole correction) then relaxed it for up to 12 steps, towards 0.12 eV/Å. Atoms tagged 0 stayed where the potentials put them, and those tagged 2 moved as one body. The undoped stacks' and crystalline oxides' values were calculated beforehand in the DFT code, with the same PAW files. A threshold shift is the vacuum step of a blank, which is the same stack with a layer of HfO₂, less this stack's.", "check_against_measurements": "This method missed its check: for six elements, differences between mean shifts were 0.32 V off, where 0.25 was allowed and predicting no change gives 0.44. That supports a large change's direction, and not its size. The other quantities are unchecked. No measured shift was compared for Ba. Measured with Sr alone, in other stacks: the most negative of five caps of unknown dose (Kirsch et al., Applied Physics Letters, 2008), whose shifts were 0.25 to 0.6 V in size (Sivasubramani et al., VLSI Symposium 2007).", "limits": "There is no silicon channel, gate metal or fixed charge, and the layer was put at the interface by hand. The potentials have no explicit long-range electrostatics. PET-MAD's energies favour large dipoles more than r²SCAN's do, so it probably exaggerates differences between layers. The slab's free faces can set its gap. The melt's height is fixed by an assumed volume for each oxide, which the added thickness mostly repeats.", "note": "This is one small glass. Its step scatters from glass to glass by 0.6 to 1.2 V, depending on the layer, so only the mean of many is a prediction. A state's shares are as the DFT code divides it among the atoms, and another division would give other shares.", "zero_of_the_shifts": "The blank only adds HfO₂ to HfO₂, which should shift nothing, yet its vacuum step lies 0.26 ± 0.05 V from that of the stack with no layer, for an unknown cause. So the zero of these shifts is unsure by about that much, and those from the blank were mostly more negative than the measured ones.", "threshold_shift_of_all_cells_V": {"mean": -1.08, "standard_error": 0.088, "cells": 127, "mean_from_the_stack_with_no_layer": -0.823}, "r2SCAN": {"vacuum_step_hafnia_less_silica_eV": -0.804, "slab_gap_eV": 3.824, "highest_filled_state_shares": {"O": 0.93, "Si": 0.0, "Hf": 0.04, "Sr": 0.01, "Ba": 0.02}, "lowest_empty_state_shares": {"O": 0.48, "Si": 0.01, "Hf": 0.42, "Sr": 0.03, "Ba": 0.06}, "threshold_shift_V": -0.195, "largest_force_left_eV_per_angstrom": 0.089, "dopants": {"Ba": {"effective_coordination_number": 4.6, "oxygen_bond_angstrom": 2.696, "share_of_its_oxygens_on_Si": 0.5, "share_of_its_oxygens_on_Hf": 0.7}, "Sr": {"effective_coordination_number": 5.69, "oxygen_bond_angstrom": 2.504, "share_of_its_oxygens_on_Si": 0.54, "share_of_its_oxygens_on_Hf": 0.57}}, "Si_O_Si_bridges": 42, "oxygens_on_one_Si": 12, "O_O_bonds": 0}, "structure_from_the_learned_potentials": {"cell_angstrom": [10.5, 10.5, 29.0], "elements": "O O Si Si Si Si O Si O O O Si O O O O O O O O Si Si Si Si O O O O O O O Si O O O O O O Si O Si O O O Si Si Si Si O O Si Si Si O O O Si O O O O O O Si Si Si O O O O O O Hf O O O Hf O Hf O O Hf Hf O Hf O O O O Hf O Hf Hf O O O O O O O O O O O O O O O O Hf O O Hf Hf O Hf O O O O Hf Hf Hf O Hf Hf Hf Hf O O O O O O Hf O O O O Hf Hf O O Hf O O O Sr O Sr O O Sr Sr O O Ba Sr Ba Sr", "tags": "0100001111100111010100100100001000100110110110111110111110110001001100001121112222212221222111221122212121111112122221121212122112112221121121211111111111111111", "positions_angstrom": [[1.488, 1.186, 6.801], [3.829, 1.369, 9.906], [5.208, 3.607, 6.146], [2.001, 6.512, 8.366], [0.108, 1.765, 7.496], [2.524, 10.424, 6.576], [9.329, 7.051, 12.66], [1.061, 1.842, 13.074], [2.958, 5.882, 11.911], [8.798, 2.473, 10.76], [7.016, 2.976, 13.391], [10.142, 4.735, 7.796], [2.964, 9.984, 8.094], [9.226, 10.334, 10.31], [4.652, 9.356, 9.915], [2.677, 1.624, 13.226], [0.076, 7.246, 5.002], [0.729, 3.417, 13.076], [6.92, 10.474, 6.014], [5.255, 9.917, 12.51], [5.449, 0.636, 6.348], [6.545, 5.991, 6.287], [4.573, 5.857, 11.523], [3.738, 6.014, 6.01], [5.057, 3.62, 7.762], [6.704, 3.79, 9.753], [7.717, 6.801, 5.531], [5.443, 2.107, 5.669], [2.614, 6.814, 5.178], [1.752, 9.341, 5.644], [2.278, 7.201, 9.793], [5.653, 4.68, 8.825], [9.348, 0.839, 6.987], [1.266, 7.563, 7.37], [9.028, 7.629, 10.026], [9.539, 5.99, 6.975], [3.376, 6.123, 7.595], [2.26, 8.337, 15.05], [8.249, 3.893, 10.198], [9.103, 8.836, 6.117], [0.175, 7.615, 13.409], [0.191, 1.693, 9.108], [10.342, 3.314, 7.016], [0.427, 1.156, 11.717], [6.2, 4.264, 13.89], [9.23, 7.217, 5.931], [9.348, 6.478, 11.132], [5.477, 8.948, 11.242], [5.176, 7.344, 11.63], [9.11, 4.416, 8.968], [9.929, 1.29, 10.476], [4.172, 0.146, 8.973], [1.74, 6.748, 11.239], [7.09, 5.506, 14.344], [8.396, 5.147, 11.266], [0.372, 5.908, 10.973], [1.885, 6.821, 15.466], [7.96, 9.428, 8.211], [1.283, 7.956, 12.238], [7.048, 9.028, 10.788], [6.523, 4.466, 5.72], [3.907, 4.44, 5.582], [3.986, 0.092, 5.828], [8.295, 9.114, 9.779], [1.427, 7.761, 5.754], [8.323, 10.082, 6.785], [4.697, 5.28, 10.004], [5.098, 4.738, 12.635], [5.176, 6.732, 5.82], [1.083, 5.178, 8.406], [6.45, 5.825, 7.938], [5.37, 0.556, 7.967], [5.505, 9.752, 18.218], [4.149, 0.928, 18.137], [7.484, 4.342, 22.176], [9.462, 3.212, 16.275], [7.521, 6.641, 19.762], [0.246, 4.164, 18.66], [7.485, 8.123, 23.555], [0.489, 6.876, 21.973], [3.984, 4.347, 22.185], [5.735, 5.458, 22.459], [3.983, 8.126, 23.56], [8.944, 2.861, 19.774], [5.735, 0.214, 22.467], [0.485, 4.346, 22.185], [9.234, 1.577, 23.948], [9.573, 10.357, 16.596], [2.234, 1.582, 23.955], [3.984, 2.878, 23.579], [5.735, 1.579, 23.945], [8.816, 3.961, 18.074], [7.26, 1.692, 19.878], [5.853, 2.976, 20.317], [2.235, 9.274, 23.992], [2.234, 4.026, 23.998], [5.638, 0.366, 20.31], [9.199, 0.415, 20.36], [9.231, 4.022, 23.997], [0.487, 9.6, 22.175], [3.977, 1.628, 21.992], [5.686, 5.854, 20.363], [2.233, 6.831, 23.938], [2.367, 3.289, 20.084], [7.483, 1.624, 21.99], [9.083, 5.59, 20.374], [0.704, 9.133, 18.34], [0.213, 1.196, 14.352], [7.357, 0.128, 18.344], [5.45, 2.596, 16.778], [8.754, 8.158, 19.18], [3.972, 6.876, 21.974], [0.617, 9.103, 16.189], [0.486, 8.124, 23.56], [5.737, 9.27, 23.987], [2.235, 0.22, 22.473], [7.485, 9.597, 22.169], [1.915, 0.112, 16.442], [4.354, 3.448, 18.179], [3.983, 9.601, 22.175], [4.248, 7.274, 20.015], [0.484, 2.877, 23.58], [4.105, 2.234, 19.899], [9.236, 6.827, 23.927], [9.258, 9.963, 18.654], [9.234, 5.458, 22.459], [2.234, 5.464, 22.464], [2.303, 10.416, 18.523], [3.6, 8.952, 18.987], [5.738, 4.024, 23.998], [5.221, 3.904, 15.192], [2.238, 0.684, 20.323], [5.733, 6.83, 23.926], [0.486, 1.629, 21.992], [7.484, 2.875, 23.576], [7.746, 5.64, 17.987], [5.952, 7.902, 18.946], [9.233, 9.267, 23.985], [7.133, 2.721, 17.829], [0.513, 1.866, 16.266], [9.236, 0.214, 22.468], [2.721, 6.244, 19.605], [7.483, 6.87, 21.971], [0.546, 2.514, 19.996], [3.112, 5.863, 15.725], [0.865, 7.048, 16.724], [0.849, 6.304, 14.22], [3.87, 10.161, 14.71], [5.648, 1.084, 15.584], [2.414, 4.617, 17.828], [5.336, 9.008, 16.445], [10.149, 8.743, 14.4], [2.817, 4.104, 14.051], [0.387, 6.839, 19.376], [0.582, 1.367, 18.35], [1.981, 3.023, 16.042], [7.884, 0.424, 14.568], [9.265, 4.431, 13.949], [5.794, 6.533, 16.353], [4.796, 1.808, 11.871]]}, "structure_after_r2SCAN": {"cell_angstrom": [10.5, 10.5, 29.0], "elements": "O O Si Si Si Si O Si O O O Si O O O O O O O O Si Si Si Si O O O O O O O Si O O O O O O Si O Si O O O Si Si Si Si O O Si Si Si O O O Si O O O O O O Si Si Si O O O O O O Hf O O O Hf O Hf O O Hf Hf O Hf O O O O Hf O Hf Hf O O O O O O O O O O O O O O O O Hf O O Hf Hf O Hf O O O O Hf Hf Hf O Hf Hf Hf Hf O O O O O O Hf O O O O Hf Hf O O Hf O O O Sr O Sr O O Sr Sr O O Ba Sr Ba Sr", "tags": "0100001111100111010100100100001000100110110110111110111110110001001100001121112222212221222111221122212121111112122221121212122112112221121121211111111111111111", "positions_angstrom": [[1.488, 1.186, 6.801], [3.827, 1.387, 9.879], [5.208, 3.607, 6.146], [2.001, 6.512, 8.366], [0.108, 1.765, 7.496], [2.524, 10.424, 6.576], [9.228, 7.173, 12.572], [0.961, 2.117, 12.969], [2.907, 6.091, 11.868], [8.745, 2.473, 10.732], [6.897, 3.184, 13.327], [10.142, 4.735, 7.796], [2.964, 9.984, 8.094], [9.247, 10.349, 10.297], [4.639, 9.368, 9.904], [2.571, 1.906, 13.179], [0.076, 7.246, 5.002], [0.651, 3.688, 12.835], [6.92, 10.474, 6.014], [5.219, 10.074, 12.473], [5.449, 0.636, 6.348], [6.545, 5.991, 6.287], [4.515, 6.006, 11.448], [3.738, 6.014, 6.01], [5.057, 3.62, 7.762], [6.674, 3.802, 9.775], [7.717, 6.801, 5.531], [5.443, 2.107, 5.669], [2.614, 6.814, 5.178], [1.752, 9.341, 5.644], [2.251, 7.288, 9.746], [5.653, 4.68, 8.825], [9.348, 0.839, 6.987], [1.266, 7.563, 7.37], [8.948, 7.65, 9.952], [9.539, 5.99, 6.975], [3.376, 6.123, 7.595], [2.058, 8.706, 14.897], [8.231, 3.91, 10.19], [9.103, 8.836, 6.117], [0.032, 7.852, 13.298], [0.182, 1.721, 9.098], [10.342, 3.314, 7.016], [0.421, 1.258, 11.677], [6.097, 4.494, 13.801], [9.23, 7.217, 5.931], [9.295, 6.536, 11.076], [5.47, 9.06, 11.247], [5.173, 7.46, 11.63], [9.084, 4.415, 8.947], [9.908, 1.319, 10.455], [4.172, 0.146, 8.973], [1.661, 6.912, 11.192], [7.002, 5.74, 14.202], [8.383, 5.181, 11.232], [0.332, 6.019, 10.929], [1.739, 7.195, 15.362], [7.96, 9.428, 8.211], [1.147, 8.156, 12.112], [7.039, 9.141, 10.799], [6.523, 4.466, 5.72], [3.907, 4.44, 5.582], [3.986, 0.092, 5.828], [8.275, 9.158, 9.778], [1.427, 7.761, 5.754], [8.323, 10.082, 6.785], [4.68, 5.368, 9.954], [5.005, 4.881, 12.538], [5.176, 6.732, 5.82], [1.083, 5.178, 8.406], [6.45, 5.825, 7.938], [5.37, 0.556, 7.967], [5.266, 10.187, 18.022], [3.902, 1.371, 17.927], [7.2, 4.907, 21.996], [9.201, 3.585, 16.129], [7.253, 7.136, 19.583], [-0.038, 4.623, 18.468], [7.2, 8.688, 23.375], [0.205, 7.442, 21.794], [3.7, 4.913, 22.006], [5.451, 6.024, 22.279], [3.698, 8.691, 23.381], [8.656, 3.377, 19.61], [5.45, 0.78, 22.288], [0.2, 4.912, 22.005], [8.95, 2.142, 23.768], [9.333, 10.727, 16.401], [1.949, 2.147, 23.775], [3.7, 3.443, 23.399], [5.45, 2.144, 23.765], [8.541, 4.421, 17.89], [6.99, 2.183, 19.695], [5.575, 3.468, 20.112], [1.95, 9.84, 23.812], [1.95, 4.592, 23.818], [5.35, 0.879, 20.118], [8.93, 0.932, 20.169], [8.946, 4.588, 23.817], [0.203, 10.166, 21.995], [3.692, 2.194, 21.812], [5.41, 6.348, 20.186], [1.948, 7.397, 23.759], [2.073, 3.734, 19.883], [7.198, 2.19, 21.81], [8.814, 6.11, 20.201], [0.456, 9.567, 18.17], [0.023, 1.575, 14.229], [7.101, 0.584, 18.158], [5.172, 2.958, 16.652], [8.486, 8.653, 19.005], [3.688, 7.442, 21.795], [0.397, 9.484, 16.032], [0.202, 8.69, 23.38], [5.452, 9.835, 23.807], [1.95, 0.785, 22.293], [7.2, 10.162, 21.989], [1.675, 0.508, 16.276], [4.069, 3.893, 17.988], [3.698, 10.167, 21.996], [3.96, 7.722, 19.832], [0.2, 3.442, 23.4], [3.835, 2.706, 19.719], [8.951, 7.392, 23.747], [9.014, 10.442, 18.478], [8.95, 6.023, 22.279], [1.95, 6.03, 22.284], [2.055, 10.859, 18.353], [3.333, 9.38, 18.762], [5.453, 4.589, 23.818], [5.057, 4.251, 15.071], [1.974, 1.143, 20.143], [5.448, 7.395, 23.746], [0.202, 2.194, 21.813], [7.2, 3.44, 23.396], [7.499, 6.117, 17.811], [5.696, 8.378, 18.776], [8.949, 9.833, 23.805], [6.857, 3.169, 17.671], [0.258, 2.265, 16.127], [8.952, 0.779, 22.288], [2.41, 6.666, 19.564], [7.198, 7.436, 21.792], [0.249, 2.979, 19.806], [2.989, 6.267, 15.623], [0.713, 7.434, 16.61], [0.739, 6.584, 14.139], [3.666, 10.5, 14.587], [5.382, 1.48, 15.409], [2.142, 5.079, 17.703], [5.178, 9.402, 16.26], [9.958, 8.999, 14.239], [2.677, 4.432, 13.959], [0.116, 7.316, 19.227], [0.285, 1.77, 18.184], [1.693, 3.465, 15.908], [7.587, 0.75, 14.452], [9.176, 4.646, 13.832], [5.635, 6.917, 16.124], [4.709, 2.009, 11.835]]}, "run_times": ["melt and quench of 2 cells with the learned potential PET-MAD, 64 runs (160 atoms): 2,636 to 7,212 s each on 4 vCPUs (AMD EPYC, Intel Xeon).", "r²SCAN relaxation, 127 runs (160 atoms): 93 to 1,221 s each on 16 vCPUs (AMD EPYC, Intel Xeon).", "HSE06 single point, 4 runs (160 atoms): 686 to 1,504 s each on 16 vCPUs (AMD EPYC, Intel Xeon)."]}